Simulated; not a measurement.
{"formula": "KSc(SeO4)2", "space_group": "C2/m", "property": "effective masses", "method": {"name": "r²SCAN without spin–orbit coupling or phonons, as the bare bands' conductivity masses, averaged over each edge's carriers at 300 K", "program": "The DFT code and BoltzTraP2 26.3.1", "known_error": "We have no test on bands as narrow as its holes', whose masses depend strongly on the functional, and whose real carriers often hop as small polarons, while in our tests the electrons' masses of 12 semiconductors were 8% off HSE06's."}, "notes": ["A carrier's mass is the harmonic mean over directions.", "The distance to the next band is the least at one k-point, among the states within 0.1 eV of the edge.", "Values are capped at 50 mₑ. A heavier mass is only rough, and the interpolation's noise can make it far too light.", "Coordinates of k are in the reciprocal axes of the conventional cell.", "The remaining notes are on the crystal's structure and ground state.", "The gap in r²SCAN is typically 20 to 30% too narrow, by our tests."], "caution": "The crystal's structure or ground state is in some doubt; see the notes after the results.", "values": {"electron_mass_mₑ": 1.4, "electron_masses_by_direction_mₑ": {"along b": 0.72, "along a": 1.2, "normal to the ab plane": "over 50"}, "electron_density_of_states_mass_mₑ": 2.5, "effective_density_of_conduction_states_at_300_K_per_cm3": 1e+20, "conduction_bottom_at": "zone-boundary point k = (1, 0, −0.5)", "distance_to_the_next_conduction_band_eV": 0.98, "hole_mass_mₑ": 3.6, "hole_masses_by_direction_mₑ": {"along b": 2.2, "at 18° from [10−1]": 2.8, "at 13° from [101]": "over 50"}, "hole_density_of_states_mass_mₑ": 6.3, "effective_density_of_valence_states_at_300_K_per_cm3": 4e+20, "valence_top_at": "zone-boundary point k = (1, 0, 0)", "distance_to_the_next_valence_band_eV": 0.05}, "structure": {"cell": {"a": 8.646, "b": 5.564, "c": 8.006, "beta": 94.36}, "sites": [["K", "2a", 0, 0, 0], ["Sc", "2c", 0, 0, 0.5], ["Se", "4i", 0.3714, 0, 0.7123], ["O", "4i", 0.2362, 0, 0.5562], ["O", "4i", 0.308, 0, 0.8965], ["O", "8j", 0.019, 0.2598, 0.3107]], "relaxed_in": "r²SCAN", "starting_structure": "a calculated one, made by putting other elements into a structure from the Materials Project or the Crystallography Open Database and relaxing it with the learned potential PET-OMat"}, "ground_state": {"method": "r²SCAN", "program": "dft", "energy_above_hull_meV_per_atom": 0, "magnetic_order": "none"}, "notes_on_the_results": {"notes": ["Electrons, whose edge lies at the zone-boundary point k = (1, 0, −0.5): 0.72 mₑ along b, 1.24 along a and 130 normal to the ab plane, with a harmonic mean of 1.36. Their density-of-states mass, with all bands and valleys, is 2.53 mₑ. At the edge's own wavevector, the next band lies 1.13 eV higher. Among the states within 0.1 eV of the edge, that vertical distance falls to about 0.98 eV.", "Holes, whose edge lies at the zone-boundary point k = (1, 0, 0): 2.24 mₑ along b, 2.75 at 18° from [10−1] and 78 at 13° from [101], with a harmonic mean of 3.65. Their density-of-states mass, with all bands and valleys, is 6.28 mₑ. At the edge's own wavevector, the next band lies 0.18 eV lower. Among the states within 0.1 eV of the edge, that vertical distance falls to about 0.05 eV.", "The remaining notes are on the crystal's structure and ground state.", "Learned potentials relaxed some other structures of this formula and put them higher, and DFT didn't calculate them, so one may still be lower."]}, "run_times": {"this_property": ["r²SCAN single point with band energies (12 atoms, 48 k-points, bands at 82 k-points): 19 s on 4 vCPUs (Intel Xeon).", "r²SCAN single point with band energies, 4 runs (12 atoms, 48 k-points): from 5 s (bands at 320 k-points) to 10 s (bands at 288 k-points) on 16 vCPUs, summing to 29 s.", "BoltzTraP2, band interpolation and Boltzmann transport (12 atoms, 5 bands, 594 irreducible k-points): 5 s on 4 vCPUs (AMD EPYC).", "Together these used 9.3 vCPU-minutes."]}}